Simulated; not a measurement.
{"formula": "Ba2ZnTeO6", "space_group": "R-3m", "property": "surface energy and band edges", "of": {"face": "(0 0 0 1)", "terminations": ["half a plane of Zn, with Ba at 0.51 Å beneath it as cut", "half a plane of Zn, with BaO3 at 1.63 Å beneath it as cut"]}, "method": {"name": "r²SCAN on a slab, with HSE06 for the band edges that are marked so", "program": "dft", "known_error": "In our tests on ten faces, ionisation energies were on average 0.4 eV off in HSE06 and 0.8 in r²SCAN, and up to 1.1 and 1.7 too low (MgO), and seven faces' affinities 0.3 and 0.4 eV off on average, and up to 0.9 and 1.2; the surface energy is untested."}, "notes": ["The band edges are the crystal's own, and leave out the face's states in the gap, which either side may hold.", "The cut leaves half of one plane on each side, and a face that ends in a whole plane can have very different values.", "The cut breaks 20.3 Ba–O (2.81 to 2.99 Å) and 10.2 Zn–O (2.01 to 2.24 Å) bonds per nm², for the two new faces together.", "The slab's two sides differ, so its energy and stress are their means, and any pair of numbers is in the order of the terminations.", "The slab is bare and stoichiometric. A learned potential (PET-OMat) chose its cut and starting positions, from which r²SCAN relaxed it, with its middle held. A reconstruction may have been missed.", "The values leave out spin–orbit coupling.", "The remaining notes are on the crystal's structure and ground state.", "The gap in r²SCAN is typically 20 to 30% too narrow, by our tests."], "caution": "Some of these results are doubtful; see the notes after them.", "values": {"mean_surface_energy_J_per_m2": 1.16, "ionisation_energy_eV": [4.91, 4.06], "electron_affinity_eV": [2.14, 1.29], "ionisation_energy_hse06_eV": [5.67, 4.66], "electron_affinity_hse06_eV": [1.82, 0.82], "filled_surface_states_above_valence_top_eV": 0.29, "empty_surface_states_below_conduction_bottom_eV": 1.86, "mean_tensile_surface_stress_averaged_over_directions_N_per_m": 0.0, "outer_atoms_move_out_from_slab_middle_A": [{"Zn": -0.65}, {"Zn": -0.26}]}, "structure": {"cell": {"a": 5.835, "c": 28.715}, "sites": [["Ba", "6c", 0, 0, 0.1276], ["Ba", "6c", 0, 0, 0.2812], ["Zn", "6c", 0, 0, 0.4032], ["Te", "3a", 0, 0, 0], ["Te", "3b", 0, 0, 0.5], ["O", "18h", 0.1531, 0.8469, 0.4598], ["O", "18h", 0.1553, 0.8447, 0.0391]], "relaxed_in": "r²SCAN", "starting_structure": "a calculated one from the Materials Cloud three-dimensional crystals database, as copied in the data set Massive Atomic Diversity", "slab": {"atoms": 120, "thickness_A": 28.7, "surface_cell": {"a": 5.84, "b": 10.11, "gamma": 90.0}}}, "ground_state": {"method": "r²SCAN", "program": "dft", "energy_above_hull_meV_per_atom": 0, "magnetic_order": "none"}, "notes_on_the_results": {"notes": ["The slab has a gap of at most 0.7 eV, because its faces have states of their own or charge passes between them. Moments or a larger reconstruction could widen the gap and lower the energy."]}, "run_times": {"this_property": ["The learned potential PET-OMat, first guess at the structure, which DFT may not use (20 atoms): 11 s on 4 vCPUs (AMD EPYC).", "The learned potential PET-OMat, screening and relaxations of candidate slabs, 3 runs (at most 128 atoms): from 3.0 min (1 face) to 16 min (14 faces) on 16 vCPUs, summing to 25 min.", "r²SCAN relaxation in a fixed cell, 6 runs (cell with vacuum): from 32 s (60 atoms, 6 k-points, 5 steps) to 5.8 min (200 atoms, 8 k-points, 7 steps) on 16 vCPUs, summing to 13 min.", "r²SCAN single point, 18 runs: from 10 s (40 atoms, 24 k-points) to 8.1 min (120 atoms, 60 k-points, cell with vacuum) on 16 vCPUs, summing to 33 min.", "r²SCAN single point, 2 runs (20 atoms): 11 s (48 k-points) and 11 s (40 k-points) on 4 vCPUs (AMD EPYC).", "r²SCAN single point with band energies, 3 runs (cell with vacuum): from 95 s (100 atoms, 8 k-points, bands at 18 k-points) to 7.7 min (200 atoms, 10 k-points, bands at 13 k-points) on 16 vCPUs (AMD EPYC), summing to 14 min.", "r²SCAN single point with band energies, 2 runs (20 atoms, bands at 1 k-point): 6 s (32 k-points) and 7 s (36 k-points) on 4 vCPUs.", "HSE06 single point (20 atoms, 32 k-points): 17 s on 16 vCPUs (AMD EPYC).", "HSE06 single point, 3 runs (cell with vacuum): from 97 s (60 atoms, 6 k-points) to 4.3 min (120 atoms, 3 k-points) on 16 vCPUs (AMD EPYC), summing to 8.1 min.", "Together these used 25 vCPU-hours.", "These runs were for 4 cuts of its faces together."]}}